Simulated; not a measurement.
{"formula": "Sc7NCl12", "space_group": "R-3", "property": "magnetic ordering temperature, exchange couplings and magnons", "method": {"name": "r²SCAN linear response, with a classical Monte Carlo", "program": "The DFT code and UppASD 6.0.2"}, "notes": ["These values belong to the calculated collinear order, which may well not be the real one, and another order would have others.", "The spins are turned slightly, with all the electrons free to relax, and the energy is mapped on E = −Σ J e·e over pairs of unit vectors, so a positive J favours parallel spins.", "The Curie–Weiss temperature is much rougher than an ordering temperature, and can have the wrong sign where couplings compete.", "A coupling's neighbours are the number of such pairs that an atom of its first site has, on average.", "An element's sites are numbered as they come in the structure.", "The remaining notes are on the crystal's structure and ground state.", "Without a U, r²SCAN can turn an insulating oxide or halide with moments into a metal.", "r²SCAN can give a metal moments that are too large, or that the real one lacks, and can choose the wrong order."], "caution": "Some of these results are doubtful; see the notes after them.", "structure": {"cell": {"a": 12.966, "c": 8.782}, "sites": [["Sc", "3a", 0, 0, 0], ["Sc", "18f", 0.0432, 0.1581, 0.3574], ["N", "3b", 0, 0, 0.5], ["Cl", "18f", 0.0242, 0.5859, 0.1625], ["Cl", "18f", 0.0499, 0.1786, 0.8313]], "relaxed_in": "r²SCAN", "starting_structure": "a calculated one from the Materials Project"}, "values": {"curie_temperature_K": 34, "mean_field_temperature_K": 81, "curie_weiss_temperature_K": 81, "model_keeps_the_order": true, "magnon_bandwidth_meV": 224, "mean_spins_by_hirshfeld_partitioning_μB": {"Sc1": 0.34}, "chief_couplings": [{"pair": "Sc1–Sc1", "distance_Å": 8.04, "neighbours": 6, "J_meV": 0.04}, {"pair": "Sc1–Sc1", "distance_Å": 8.78, "neighbours": 2, "J_meV": 9.0}, {"pair": "Sc1–Sc1", "distance_Å": 9.5, "neighbours": 6, "J_meV": 0.17}, {"pair": "Sc1–Sc1", "distance_Å": 13.9, "neighbours": 6, "J_meV": 0.11}, {"pair": "Sc1–Sc1", "distance_Å": 17.56, "neighbours": 2, "J_meV": 0.8}]}, "ground_state": {"method": "r²SCAN", "program": "dft", "energy_above_hull_meV_per_atom": 0, "magnetic_order": "ferrimagnetic"}, "notes_on_the_results": {"notes": ["An oxide or a halide without a gap is often a false metal, whose couplings can be far from the real crystal's.", "In this calculation it is a metal. The spins of Sc1 are given the atoms' own moments, by Hirshfeld's partitioning, since the DFT code's figure for the moment that turns with each is much smaller, or of the other sign. The magnons depend on that choice, and are rough.", "All of one atom's couplings add up to: Sc1 +20.9 meV. The model fades them out between 12 and 24 Å, and each sum is of the faded ones, though the chief couplings are given whole.", "In the model this order is stable against every small turn, so no spiral, canting or other order lies lower.", "Moments this small change their size as they turn, which the model leaves out, so the temperatures may be wrong by a factor of two or more.", "The magnons are from linear spin-wave theory without anisotropy, and the stiffness D of ħω = Dq² is 3790 meV Å², the geometric mean of three principal values that run from 1200 to 39000. That is an exchange stiffness A of 0.17 pJ/m. The stiffness is for the crystal's own net moment, which is 0.14 times the sum of the model's spins. With the two so far apart, neither stiffness is given as a value. The higher magnons would be broadened by the electrons' spin flips. The model holds these small moments at a fixed size, so its magnons may be far off.", "The response is on a k-mesh of 216 points, with a smearing of 0.1 eV.", "A metal's distant couplings converge slowly. In our test on 142 metals of up to 16 atoms, by the force theorem, a k-mesh 1.5 times as fine, with the couplings faded out by 36 Å, changed the mean-field temperature by a median 1%. It changed those stiffnesses and magnon speeds that we would give as values by a median 3%, and one in ten by over 14%, and it reversed the order's stability against small turns in 9 of the metals."]}, "run_times": {"this_property": ["r²SCAN single point (20 atoms, 54 k-points, spin-polarised, light settings): 8 s on 16 vCPUs (AMD EPYC).", "r²SCAN single point with exchange couplings (20 atoms, 6×6×6 k-mesh, spin-polarised): 5.8 min on 16 vCPUs (Intel Xeon).", "UppASD, classical Heisenberg Monte Carlo temperature scan with the model's ground state and spin waves (1 spin and 65 couplings per cell, supercells of some thousands of spins): 5.3 min on 2 vCPUs (Intel Xeon).", "Together these used 1.7 vCPU-hours."]}}